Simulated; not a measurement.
{"formula": "Y3InO6", "space_group": "R-3", "property": "point defect", "of": {"defect": "Y vacancy"}, "method": {"name": "r²SCAN supercell at one k-point, searched from several starting structures in PBEsol, corrected for its size, and set against HSE06's band edges", "program": "VASP 6.6.1, with our DFT code for the band edges and the permittivity, and pydefect 0.10.1 for the correction", "known_error": "This sort of defect wasn't checked systematically, but donors' levels deeper than 0.1 eV were 0.4 eV from measured ones on average, and anion vacancies' 0.6 eV, and localised holes were up to 0.8 eV too deep; formation energies were 0.5 eV off for Schottky and Frenkel pairs, nearly all in halides, and a like calculation of neutral oxygen vacancies was 0.8 eV off."}, "notes": ["Charges from +3 to −3 were calculated, in a supercell of 60 atoms whose images lie 9.5 Å apart. There, at one mean-value k-point, away from Γ, VASP relaxed 68 defect structures with PBEsol, and then, with r²SCAN, the best at each charge that the defect held. A relaxation stops, often at its first step in the second functional, once it is predicted to gain under 4 meV more in the first or 8 meV in the second, and that gain is counted. One that runs out of steps may have up to 50 meV left. The size correction (after Kumagai and Oba) uses a static permittivity of 10.5 to 12.1 by axis.", "At a charge of −1 or above, the vacancy's holes can bond the anions around it in many ways. So further starting structures brought those anions together, or moved one towards the empty site. The most promising new structures, if any, were also relaxed in r²SCAN, and count where it finds them clearly lower. A still lower one isn't ruled out.", "The remaining notes are on the crystal's structure and ground state.", "The gap in r²SCAN is typically 20 to 30% too narrow, by our tests."], "caution": "Some of these results are doubtful; see the notes after them.", "values": {"host_band_gap_eV": 5.2, "stable_charges": null, "transition_levels": [{"charges": "+2/+1", "above_valence_band_eV": 0.9, "below_conduction_band_eV": 4.3}, {"charges": "+1/0", "above_valence_band_eV": 1.13, "below_conduction_band_eV": 4.07}, {"charges": "0/-1", "above_valence_band_eV": null, "below_conduction_band_eV": null}, {"charges": "-1/-2", "above_valence_band_eV": null, "below_conduction_band_eV": null}, {"charges": "-2/-3", "above_valence_band_eV": 2.29, "below_conduction_band_eV": 2.91, "kind": "hole localised at the defect"}], "formation_energy_with_fermi_level_at_valence_band_top_eV": {"+2": 3.95, "+1": 4.85, "0": 5.98, "-1": null, "-2": 8.69, "-3": 10.98}, "formation_energy_with_fermi_level_in_mid_gap_eV": 3.18, "growth_for_these_energies": {"favours_the_defect": "most", "chemical_potentials_from_elements_at_0_K_eV": {"Y": -8.03}, "in_equilibrium_with": ["the phases into which the crystal would decompose, in its place", "O₂ gas at 1000 K and 1 bar", "solid Y₂O₃ from the Materials Project"]}, "opposite_growth": {"chemical_potentials_from_elements_at_0_K_eV": {"Y": -5.08}, "in_equilibrium_with": ["the phases into which the crystal would decompose, in its place", "solid In₂O₃ from the Materials Project", "solid Y₂O₃ from the Materials Project", "solid InO from Alexandria"], "adds_to_formation_energy_eV": 2.95}, "unpaired_electrons": {"+2": 1, "+1": 0, "0": 1, "-1": 0, "-2": 1, "-3": 0}, "capture_of_a_carrier": {"charge_before": -2, "captures": "electron", "zero_phonon_line_eV": 2.91, "relaxation_energy_eV": 1.16, "mean_phonon_energy_meV": 49, "huang_rhys_factor": 23.4, "classical_barrier_to_nonradiative_capture_eV": 0.66, "emission_peak_if_radiative_eV": 1.75, "emission_width_at_300_K_eV": 0.65}}, "structure": {"cell": {"a": 9.52, "c": 11.063}, "sites": [["Y", "18f", 0.0407, 0.2665, 0.2065], ["In", "3a", 0, 0, 0], ["In", "3b", 0, 0, 0.5], ["O", "18f", 0.0267, 0.2136, 0.4028], ["O", "18f", 0.028, 0.1872, 0.8752]], "relaxed_in": "r²SCAN", "starting_structure": "a calculated one from the Alexandria database"}, "ground_state": {"method": "r²SCAN", "program": "our DFT code", "energy_above_hull_meV_per_atom": 9, "magnetic_order": "none"}, "notes_on_the_results": {"notes": ["Aligned by the mean electrostatic potential, HSE06's valence-band top lies 0.73 eV below r²SCAN's, and its conduction-band bottom 0.24 eV above r²SCAN's, whose gap is 4.23 eV with the supercell's settings. Unless it is said below, a deep level stays put while those edges move, so its depth changes by that edge's shift.", "The charges' crossing (0/−3) lies 1.67 eV above the valence-band top. At the level (−2/−3) the hole is localised on a single O (one with 1 In and 2 Y neighbours). Its energy is taken from the orbital that it empties, in the distorted cell with that orbital filled, since r²SCAN would spread it out, and moves with the valence-band top from r²SCAN to HSE06.", "At a charge of −3, its 6 nearest O (at first 2.22 to 2.34 Å away) move by 0.1 to 0.5 Å outwards. At a charge of 0, with one unpaired electron and 89% of the atoms' spin on two O, one O atom nearby moves 1.4 Å, and then has 1 O at 1.37 Å. At a charge of +1, one O atom nearby moves 2.2 Å, into the empty site, and then has 2 O at 1.49 Å. At a charge of +2, with one unpaired electron and 78% of the atoms' spin on two O, one O atom nearby moves 2.3 Å, into the empty site, and then has 2 O at 1.32 to 1.42 Å. At a charge of −2 the defect has the localised hole. 69% of its orbital is on one O, with 10% on another O nearby. The first O's bond to In, of 2.11 Å, lengthens by 0.08 Å, and its 2 bonds to Y, of 2.18 Å, lengthen by 0.12 Å.", "At a charge of −1 it or the atoms near it can rearrange, but the best such structure that was found misses being stable by 0.53 eV where it comes nearest: one O atom nearby moves 2.2 Å, and then has 1 O at 1.50 Å.", "These energies put the crystal 9 meV per atom above its competing phases of other formulas, which is within the functional's error, so it is taken as level with them, which narrows the chemical potentials' range or fixes them.", "At a charge of −2 the defect can capture an electron from the conduction-band bottom, which frees 2.91 eV. The atoms then move, by 2.7 amu^½ Å in mass-weighted distance, and give 1.16 eV to phonons, so the emission peaks at 1.75 eV. Of that relaxation, 0.44 eV is the correction for the cell's size, mostly for the ions' polarisation beyond it. The motion and its forces are only those within the cell. By the forces that set off that motion, the phonons' mean energy is 49 meV, and so the Huang–Rhys factor is 23. That makes the band 0.56 eV wide at half its height in the cold, and 0.65 eV at 300 K. The two states' parabolas cross 0.66 eV up, which is the classical barrier to capture without light. Any error in HSE06's gap passes into these energies. Stiff modes rule the phonons' mean energy, so the Huang–Rhys factor is a lower bound. The electron is taken from its band's edge, though by this method it first traps itself in this crystal, by perhaps 0.18 eV, which would lower the zero-phonon line by as much. In our tests in GaN, this method's emission peaks were 0.15 to 0.9 eV too low.", "The closed shell at a charge of −1 came out unstable beside a stable open one, from whose structure it wasn't started. So a lower form or spin of it may have been missed, and its energy and levels aren't settled. By this method a hole also traps itself in the perfect crystal, by 0.44 eV, so no more than the rest of its depth binds it to the defect.", "These numbers aren't settled, and are only for information. The charges that came out stable are +2, +1, 0, −2 and −3. With the Fermi level at the valence-band top, the formation energy came out at 7.87 eV at a charge of −1. Counted from the valence-band top, the runs put the level (0/−2) at 1.35 eV.", "O₂ is taken as no richer than at 1000 K and 1 bar, and all else is at 0 K. With the Fermi level less than 1.54 eV below the conduction-band bottom its energy is below zero, so it would form until it had pushed the Fermi level back.", "The size correction reaches 2.1 eV, so the energy at a charge of −3 is less sure. The charge +1 is stable by only 0.12 eV, which is within this method's error, so it may not be stable at all. Only the nearest neighbours are listed, so longer bonds may be left out. HSE06 often makes so wide a gap too narrow, by a few tenths of an eV or, in the widest, by over 2 eV, so levels may lie further from one edge or both than is given, and one just inside the true gap may be missed. The edges' error also passes into the formation energies of charged states, and of those with a shallow or localised carrier.", "The remaining notes are on the crystal's structure and ground state.", "Learned potentials relaxed some other structures of this formula and put them higher, and DFT didn't calculate them, so one may still be lower."]}, "run_times": {"this_property": ["Our DFT code, r²SCAN single point (20 atoms, 32 k-points): 5 s on 4 vCPUs (AMD EPYC 9R45).", "Our DFT code, HSE06 single point with band energies (20 atoms, 3×3×3 k-mesh, bands at 2 k-points): 82 s on 16 vCPUs (AMD EPYC).", "Our DFT code, r²SCAN single point with band energies (20 atoms, 81 k-points, bands at 4 k-points): 15 s on 4 vCPUs (Intel Xeon Platinum 8259CL).", "Our DFT code, r²SCAN DFPT Γ-point phonons, permittivity and Born charges with their ground state (20 atoms, 32 k-points, further k-points of its own for the field's response): 24 s on 16 vCPUs (AMD EPYC).", "pydefect, finite-size charge corrections, 78 runs: 2 to 5 s each on 4 vCPUs, summing to 3.4 min.", "Its runs, timed or not, include those on the perfect crystal, and any on an element, but not those behind its hull of competing phases."]}}